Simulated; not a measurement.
{"formula": "PbSnF4", "space_group": "P4/nmm", "property": "dielectric response", "method": {"name": "r²SCAN perturbation theory for the field, and r²SCAN+rVV10 finite displacements for the vibrations, at 0 K", "program": "dft", "known_error": "In our tests of r²SCAN on salts of Pb or Bi, without spin–orbit coupling, no electronic permittivity under 10 was compared with a measurement."}, "notes": ["The indices and the reflectance, at normal incidence, hold well below the gap and above the vibrations, and the polarisability is by Clausius and Mossotti's relation. A single permittivity is a mean over directions, and the single index and the reflectance follow from the mean electronic permittivity. The principal indices are listed lowest first, and the birefringence is their spread.", "Tensors have x along a and y in the plane of a and b, and a Born tensor is that of the atom at its site's listed position, with a row for each direction of the field. An element's sites are numbered in the structure's order.", "The listed frequencies are harmonic, at Γ and transverse, with each degenerate set given once, and a negative one is imaginary. Stability away from Γ wasn't calculated.", "The remaining notes are on the crystal's structure and ground state.", "Without spin–orbit coupling, the gap in r²SCAN+rVV10 of a halide of Tl or Pb is typically about 10% too narrow.", "With spin–orbit coupling a gap in r²SCAN+rVV10 is usually too narrow, so it needn't be nearer the real one than the gap without."], "values": {"static_permittivity": null, "electronic_permittivity": 3.69, "ionic_permittivity": null, "refractive_index": 1.92, "principal_refractive_indices": [1.863, 1.95, 1.95], "birefringence": 0.087, "reflectance_below_the_gap": 0.099, "electronic_polarisability_Å3_per_formula_unit": 10.6, "static_permittivity_tensor": null, "electronic_permittivity_tensor": [[3.8, 0, 0], [0, 3.8, 0], [0, 0, 3.47]], "born_charges_e": [{"site": "Pb", "mean": 3.38, "tensor": [[3.46, 0, 0], [0, 3.46, 0], [0, 0, 3.21]]}, {"site": "Sn", "mean": 3.24, "tensor": [[3.41, 0, 0], [0, 3.41, 0], [0, 0, 2.88]]}, {"site": "F1", "mean": -1.67, "tensor": [[-1.78, 0, 0], [0, -1.78, 0], [0, 0, -1.46]]}, {"site": "F2", "mean": -1.5, "tensor": [[-1.23, 0, 0], [0, -1.23, 0], [0, 0, -2.06]]}, {"site": "F3", "mean": -1.72, "tensor": [[-0.94, 0, 0], [0, -2.92, 0], [0, 0, -1.29]]}], "infrared_active_frequencies_cm-1": [-29, 88, 91, 121, 211, 231, 323, 332, 403], "permittivity_that_each_adds": null, "other_optical_frequencies_cm-1": [20, 54, 66, 66, 125, 147, 220, 222, 244, 259, 306, 335, 438], "highest_polar_longitudinal_frequency_cm-1": 446}, "structure": {"origin_choice": 2, "cell": {"a": 4.263, "c": 10.314}, "sites": [["Pb", "2c", 0.25, 0.25, 0.125], ["Sn", "2c", 0.25, 0.25, 0.6267], ["F", "2a", 0.75, 0.25, 0], ["F", "2c", 0.25, 0.25, 0.829], ["F", "4f", 0.75, 0.25, 0.3078]], "relaxed_in": "r²SCAN+rVV10", "starting_structure": "a calculated one from the Materials Project"}, "ground_state": {"method": "r²SCAN+rVV10", "program": "dft", "energy_above_hull_meV_per_atom": 0, "magnetic_order": "none"}, "notes_on_the_results": {"notes": ["The static permittivity is too unsure to count as a result. A vibration at Γ is imaginary, at 29i cm⁻¹, so in r²SCAN+rVV10 the crystal would distort, unless zero-point motion or heat holds it. The ions' response holds only at a minimum. Moving the atoms along the vibration at 29i cm⁻¹ would lower the space group to Aem2 or Pmn2_1, or further, depending on how its components are combined. From the electrons and the real vibrations alone, the static permittivity would be 25.8 in the plane of a and b and 12.9 along c, with a mean of 21.5. That leaves out a polar vibration that came out imaginary or at zero, so a real crystal's value may be far higher for a field along that vibration's dipole.", "The lowest optical vibration's kinetic energy is 46% Pb, 32% F and 22% Sn, and the highest one's 84% F and 15% Sn.", "By site, the lowest vibration's kinetic energy is 46% Pb, 22% Sn, 16% F3 and 14% F2.", "The structure's symmetry forbids piezoelectricity."]}, "run_times": {"this_property": ["r²SCAN+rVV10 finite-difference Γ-point phonons with their ground state (12 atoms, 64 k-points): 22 s on 16 vCPUs (AMD EPYC).", "r²SCAN DFPT permittivity and Born charges with their ground state (12 atoms, 64 k-points, further k-points of its own for the field's response): 10 s on 16 vCPUs (AMD EPYC).", "Together these used 8.5 vCPU-minutes."]}}